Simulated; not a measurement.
{"formula": "NaCu3VS4", "space_group": "P-43m", "property": "magnetic ground state among collinear orders", "method": {"name": "r²SCAN", "program": "dft", "known_error": "On metals of V to Ni other than oxides and halides in our tests, it told rightly whether a magnet has a net moment or is an antiferromagnet in 82 of 96, made strong magnets' net moments 14% too large on average, and gave moments to 13 of 22 that have no magnetic order. Its competing phases and elements may have used any of our builds. Put on one zero, their energies agreed within 0.13 meV per atom in nine of ten, but about one magnetic run in fifty ended in another state."}, "notes": ["The moments are spins alone, and a site's is that within a sphere whose radius is about 0.4 of its atom's shortest bond.", "The polarisation is averaged over about 0.1 eV.", "r²SCAN can give a metal moments that are too large, or that the real one lacks, and can choose the wrong order."], "caution": "Some of these results are doubtful; see the notes after them.", "values": {"magnetic_order": "ferromagnetic", "kind_of_order_is_decided_in_this_method": false, "net_moment_μB_per_formula_unit": 1.0, "magnetisation_T": 0.067, "site_moments_μB": {"Cu": [0.0, -0.04], "V": 0.89}, "spin_polarisation_at_fermi_level_percent": 100, "whole_band_gap_of_the_insulating_spin_eV": 1.54, "list_of_orders": [{"order": "parallel spins", "energy_meV_per_magnetic_atom": 0}, {"order": "spins opposed in all of the V–V pairs at 5.50 Å and none at 5.63 Å", "energy_meV_per_magnetic_atom": 1.9}, {"order": "spins opposed in none of the V–V pairs at 5.50 Å and half at 5.63 Å", "energy_meV_per_magnetic_atom": 7.6}, {"order": "spins opposed in all of the V–V pairs at 5.50 Å and all at 5.63 Å", "energy_meV_per_magnetic_atom": 7.7}]}, "structure": {"cell": {"a": 5.588}, "sites": [["Na", "1a", 0, 0, 0], ["Cu", "3c", 0, 0.5, 0.5], ["V", "1b", 0.5, 0.5, 0.5], ["S", "4e", 0.2715, 0.2715, 0.2715]], "relaxed_in": "r²SCAN", "starting_structure": "a calculated one, made by putting other elements into a structure from the Materials Project or the Crystallography Open Database and relaxing it with the learned potential PET-OMat"}, "ground_state": {"method": "r²SCAN", "program": "dft", "energy_above_hull_meV_per_atom": 52}, "notes_on_the_results": {"notes": ["By their coarse meshes of k-points, the list's energies can be several meV off.", "The magnetic order is undecided, since the lowest states are too close to rank with confidence. One of them has opposed spins and no net moment, and the values are for another.", "This is the lowest state found from 15 collinear starts. The list's distances and energies, per V, are from rougher runs with fewer k-points, on one structure close to the final one. With the two compared states relaxed and with the full k-points, the best other state (spins opposed in none of the pairs at 5.50 Å and half at 5.63 Å) lies 1.7 meV per V higher. The list leaves out further states, from +12.2 up.", "Parallel spins gain 10.0 meV per V on leaving the crystal's symmetry, under which the electrons share a degenerate level's orbitals equally. That comes from filling some of those orbitals rather than others, together with the distortion, and mostly from the filling if the atoms hardly move.", "A distortion to a lower symmetry strains the crystal by up to 1.5%, which is averaged out in the structure that is given.", "It is a half-metal, with its gap in the minority spin."]}}